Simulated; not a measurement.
{"formula": "C6H3N2SBr", "space_group": "P-1", "property": "self-trapping of a carrier as a small polaron", "of": {"carrier": "hole"}, "method": {"name": "r²SCAN+rVV10 supercell at one k-point, searched from several distortions in PBEsol, with the carrier's self-interaction avoided by taking its energy from an orbital of the distorted, neutral cell and its forces from a run with a twentieth of it, and corrected for the cell's size", "program": "VASP 6.6.1, with our DFT code for the permittivities, and pydefect 0.10.1 for the correction", "known_error": "In 34 cases in oxides and halides, of which only three were free holes, it agreed with measurement on whether a carrier traps itself."}, "notes": ["A starting distortion around a single atom was calculated for Br and C, and for no other element.", "Only a few of the crystal's bonds and sites were distorted, so a trap elsewhere isn't ruled out.", "The remaining notes are on the crystal's structure and ground state.", "In a crystal of molecules, the gap in r²SCAN+rVV10 was typically 35 to 45% narrower than by G₀W₀ in our tests."], "values": {"trapping_energy_eV": 0.0}, "structure": {"cell": {"a": 6.982, "b": 7.142, "c": 7.582, "alpha": 68.84, "beta": 76.25, "gamma": 69.36}, "sites": [["C", "2i", 0.1661, 0.0702, 0.2378], ["C", "2i", 0.1914, 0.2553, 0.0927], ["C", "2i", 0.2012, 0.8892, 0.1953], ["C", "2i", 0.2539, 0.2609, 0.9057], ["C", "2i", 0.2625, 0.8874, 0.0043], ["C", "2i", 0.2908, 0.0762, 0.8589], ["H", "2i", 0.1224, 0.0733, 0.3839], ["H", "2i", 0.1641, 0.3949, 0.1322], ["H", "2i", 0.2769, 0.4016, 0.7961], ["N", "2i", 0.3053, 0.7253, 0.9374], ["N", "2i", 0.3563, 0.0499, 0.6852], ["S", "2i", 0.378, 0.8088, 0.7125], ["Br", "2i", 0.1789, 0.6375, 0.3869]], "relaxed_in": "r²SCAN+rVV10", "starting_structure": "a measured one from the Crystallography Open Database"}, "ground_state": {"method": "r²SCAN+rVV10", "program": "our DFT code", "energy_above_hull_meV_per_atom": 332, "magnetic_order": "none"}, "notes_on_the_results": {"notes": ["The supercell has 104 atoms, and its images lie 11.3 Å apart. In that cell, at one mean-value k-point, away from Γ, VASP relaxed eight starting distortions with PBEsol, in which none bound the hole, and then the likeliest of them with r²SCAN+rVV10. In r²SCAN+rVV10, at that k-point, the undistorted cell's highest filled orbital is 52% on C, 27% on Br and 21% on N, counting only what lies within spheres about the atoms.", "No self-trapped hole was found. Held on and around one Br (one with 1 C neighbour), it costs 0.05 eV more than a free hole at the valence-band top, and is on the verge of spreading out. So the trapping energy is given as 0, though that cost is within this method's error. A large polaron, wider than the cell, isn't ruled out."]}, "run_times": {"this_property": ["Our DFT code, r²SCAN single point, 2 runs (26 atoms): 5 s (36 k-points) and 12 s (120 k-points) on 16 vCPUs (AMD EPYC).", "Our DFT code, r²SCAN single point with band energies, 3 runs (26 atoms, 36 k-points): from 7 s (bands at 44 k-points) to 12 s (bands at 145 k-points) on 16 vCPUs (AMD EPYC), summing to 26 s.", "Our DFT code, r²SCAN DFPT Γ-point phonons, permittivity and Born charges with their ground state (26 atoms, 48 k-points, further k-points of its own for the field's response): 69 s on 16 vCPUs (Intel Xeon).", "pydefect, finite-size charge corrections, 2 runs: 2 to 5 s each on 4 vCPUs (AMD EPYC)."]}}